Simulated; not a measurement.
{"formula": "MoCr4Ir", "space_group": "F-43m", "property": "electric field gradients and quadrupole couplings", "method": {"name": "r²SCAN", "program": "dft", "known_error": "In our tests on 74 crystals, none a known magnet or with a U, 83 quadrupole couplings lay typically 10% from the measured ones, but small ones can be far off, and in four salts with nearly degenerate d orbitals Fe's Mössbauer splittings were mostly 1.6 to 3 times too large."}, "notes": ["The gradients are for atoms at rest. Vzz is the tensor's principal value of largest size. A coupling is the size of eQVzz/h, for the isotope's tabulated quadrupole moment Q (Stone, IAEA, INDC(NDS)-0833, 2021).", "Spin–orbit coupling is left out, which can move the gradients at and beside Ir. In our tests it moved some heavy elements' by next to nothing, and Bi's in Bi₂Se₃ by over half.", "The gradients are those of the magnetic state, whose order, uneven filling of the orbitals or slight distortion can give a site a gradient or an asymmetry that the structure's symmetry forbids. Where it makes a site's atoms differ, the largest is given. An NQR line leaves out the hyperfine field of that order, which would split it.", "The remaining notes are on the crystal's structure and ground state.", "r²SCAN puts the magnetic metals Cr, Fe and Co too low in energy beside many of their compounds, so one that has been made can seem unstable, most of all where that element is among its competing phases."], "caution": "Some of these results are doubtful; see the notes after them.", "values": {"sites": {"Mo": {"Vzz_1e21_V_per_m2": -0.09, "asymmetry": 0.0, "isotope": "95Mo", "quadrupole_coupling_size_MHz": 0.047, "highest_NQR_line_MHz": 0.014}, "Cr": {"Vzz_1e21_V_per_m2": -2.07, "asymmetry": 0.08, "Vzz_axis": "along ⟨111⟩", "isotope": "53Cr", "quadrupole_coupling_size_MHz": 7.52, "highest_NQR_line_MHz": 3.76}, "Ir": {"Vzz_1e21_V_per_m2": null}}}, "structure": {"cell": {"a": 6.696}, "sites": [["Mo", "4a", 0, 0, 0], ["Cr", "16e", 0.6265, 0.6265, 0.6265], ["Ir", "4c", 0.25, 0.25, 0.25]], "relaxed_in": "r²SCAN", "starting_structure": "a calculated one from the Alexandria database"}, "ground_state": {"method": "r²SCAN", "program": "dft", "energy_above_hull_meV_per_atom": 268, "magnetic_order": "antiferromagnetic", "kind_of_order_is_decided_in_this_method": false}, "notes_on_the_results": {"notes": ["In 10²¹ V/m², Vzz comes out as −0.15 (asymmetry 0.00) at Ir. That isn't given as a value, since this run lacks the harder PAW data that we use for that element.", "Among the atoms of Cr, Vzz lies along 4 different directions.", "By Löwdin's projections, Cr's d orbitals hold 5.22 electrons, and dxy + dx²−y² − (dxz + dyz)/2 − dz² is −0.16, with z along the axis of Vzz. These counts move charge from anions to cations, so they compare only between sites with like neighbours, and to about 0.03 electron. A positive imbalance makes Vzz more positive, but uneven p orbitals, which aren't counted, often outweigh it.", "At Mo, a coarser mesh of k-points may change the gradient by up to a quarter, or by 0.04 × 10²¹ V/m² where it is small.", "The remaining notes are on the crystal's structure and ground state.", "The magnetic order is undecided, since the lowest states are too close to rank with confidence. DFT often gives a metal weak moments that the real one lacks, so this one's may not be real.", "In its magnetic order, a distortion strains the crystal by up to 0.5%, which is averaged out in the structure that is given."]}, "run_times": {"this_property": ["r²SCAN single point with electric field gradients, 2 runs (6 atoms, spin-polarised): 93 s (2,400 k-points) and 2.3 min (17×17×17 k-mesh) on 16 vCPUs (AMD EPYC).", "r²SCAN single point (6 atoms, 11×11×11 k-mesh, spin-polarised): 71 s on 16 vCPUs (AMD EPYC).", "Together these used 81 vCPU-minutes."]}}